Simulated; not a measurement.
{"material": "amorphous Dy₀.₇Hf₀.₃O₁.₆₅ on GaN", "family": "amorphous insulators on GaN and silicon carbide", "design": {"channel": "GaN", "host": "Dy", "guest": "Hf", "share": 0.3, "nitrogen": 0}, "what": "one cell of amorphous Dy₀.₇Hf₀.₃O₁.₆₅", "formula": "Dy26Hf11O61", "method": "Quenched from the melt with the learned potential PET-MAD, which also gave the vibrations, and relaxed with its cell in r²SCAN (our DFT code). The gap with vibrations is from one snapshot, so its difference from the gap at rest is noisy. A gap is at Γ. It passes over one filled level for every 20 anions, and up to as many empty ones that are spread over fewer than ten atoms. The optical permittivity is from r²SCAN in VASP.", "check_against_measurements": {"summary": "Barriers for holes were compared with 18 photoemission values from three groups, mostly of simple oxides on GaN. A change of insulator within one group's values was 0.63 eV off, against 1.03 eV for predicting no change, but among the metal oxides alone it was hardly better than predicting no change. Barriers for electrons failed the same check (1.6 eV off, no better than no change), and oxynitrides, the interface's own dipole and the other properties are unchecked.", "properties": {"barrier for holes": {"bar": "missed, with an error in a change of 0.63 eV, where 0.5 was allowed and predicting no change gives 1.03", "least_change_taken_as_resolved": "0.65 eV"}}, "failed": {"barrier for electrons": "an error in a change of 1.63 eV, against a bar of 0.50 and 1.60 for predicting no change"}}, "known_limit": "Against 12 measured cases on GaN and SiC, ten of this method's conduction edges were within about 0.8 eV, as often high as low. MgO's was about 3 eV too low, and that of an oxide of Al and Ti 1.5 eV too high. So a change in the barrier for electrons between insulators was no better than predicting none. Where our DFT code holds a lanthanide's 4f shell in the core, it uses pslibrary's PAW files with an added f projector. That projector was set by agreement with VASP, so a repeat in VASP isn't wholly independent.", "caveats": ["The learned potential treated Dy as Y. DFT has Dy with its 4f shell in the core, so the edges leave out any 4f levels.", "By our own rule, a cell is partly crystallised if its cations' strongest Bragg peak is over half a perfect crystal's. Glassy ones have 0.15 to 0.4 of it, and some lie between.", "The hybrid's gaps of these glasses can miss those of real films by about 2 eV either way. Silica's is 9.9 eV against a measured 8.9 (Afanas'ev and Stesmans, 2000), and MgO's barriers on GaN are 2.3 eV for holes and 0.1 for electrons, against a measured 1.2 and 2.8 (Supardan and colleagues, 2019)."], "quench_ps": 13.8, "partly_crystallised": true, "density_g_cm3": 8.028, "optical_permittivity_zz": 3.742, "gap_ev": {"r2scan": 4.135, "hse06": 5.116, "dielectric_dependent_pbe0": 6.009, "dielectric_dependent_pbe0_with_vibrations": 5.923}, "cations": {"Dy": {"anions_around": 6.308, "median_bond_angstrom": 2.284}, "Hf": {"anions_around": 6.091, "median_bond_angstrom": 2.082}}, "largest_force_left_ev_angstrom": 0.022, "structure_from_learned_potential": {"lattice_angstrom": [[11.431, 0.0, 0.0], [0.0, 11.431, 0.0], [0.0, 0.0, 11.431]], "sites_fractional": [["O", 0.8641, 0.2562, 0.4607], ["O", 0.7342, 0.5991, 0.1689], ["O", 0.4804, 0.9895, 0.0814], ["O", 0.0336, 0.5035, 0.3436], ["Dy", 0.9155, 0.6535, 0.2481], ["Hf", 0.7551, 0.6556, 0.9796], ["O", 0.5431, 0.8391, 0.2941], ["Dy", 0.2056, 0.6591, 0.3193], ["Dy", 0.8992, 0.621, 0.7333], ["O", 0.7888, 0.9591, 0.4938], ["O", 0.2693, 0.6815, 0.5146], ["Dy", 0.366, 0.8878, 0.1965], ["O", 0.5337, 0.3426, 0.8119], ["O", 0.7165, 0.3745, 0.038], ["O", 0.4569, 0.3015, 0.4379], ["Dy", 0.7036, 0.8756, 0.6778], ["Hf", 0.5432, 0.3556, 0.9979], ["O", 0.2198, 0.9962, 0.1276], ["Dy", 0.406, 0.0982, 0.4757], ["Hf", 0.2658, 0.4164, 0.902], ["O", 0.2933, 0.855, 0.3607], ["O", 0.5824, 0.7225, 0.0104], ["Dy", 0.7839, 0.1261, 0.866], ["O", 0.0318, 0.8879, 0.9518], ["Hf", 0.6665, 0.5905, 0.5003], ["Dy", 0.0601, 0.6896, 0.972], ["Hf", 0.1064, 0.4286, 0.1969], ["O", 0.017, 0.9225, 0.55], ["Dy", 0.1702, 0.0897, 0.2887], ["O", 0.5936, 0.0761, 0.3969], ["O", 0.5941, 0.1803, 0.9574], ["O", 0.1177, 0.3772, 0.0193], ["O", 0.0474, 0.7598, 0.3752], ["Dy", 0.527, 0.6421, 0.1905], ["Dy", 0.3727, 0.334, 0.2693], ["Dy", 0.9015, 0.9362, 0.0789], ["Hf", 0.693, 0.4082, 0.7454], ["O", 0.9813, 0.0717, 0.3187], ["Dy", 0.5868, 0.9123, 0.9416], ["O", 0.8857, 0.7445, 0.0732], ["O", 0.4042, 0.9163, 0.575], ["Hf", 0.6894, 0.927, 0.3452], ["Dy", 0.4461, 0.7616, 0.4593], ["Dy", 0.1946, 0.886, 0.5174], ["Dy", 0.3303, 0.109, 0.0234], ["O", 0.7645, 0.9619, 0.9613], ["O", 0.9073, 0.3846, 0.1812], ["O", 0.5412, 0.4471, 0.174], ["O", 0.8875, 0.0506, 0.7189], ["O", 0.2967, 0.441, 0.7274], ["O", 0.3796, 0.115, 0.2802], ["O", 0.8397, 0.6359, 0.443], ["O", 0.899, 0.164, 0.0334], ["O", 0.5312, 0.6036, 0.387], ["O", 0.6905, 0.2554, 0.2522], ["Dy", 0.0152, 0.9036, 0.7617], ["Dy", 0.4421, 0.3734, 0.6193], ["O", 0.0837, 0.6129, 0.1516], ["O", 0.2623, 0.4844, 0.2573], ["Hf", 0.4929, 0.1606, 0.8002], ["O", 0.2001, 0.9211, 0.7119], ["O", 0.7644, 0.7506, 0.8375], ["O", 0.8215, 0.3155, 0.8167], ["O", 0.7802, 0.5052, 0.6265], ["Hf", 0.3667, 0.8843, 0.7431], ["O", 0.1764, 0.2722, 0.2448], ["O", 0.7393, 0.0243, 0.2089], ["O", 0.6319, 0.3003, 0.6226], ["O", 0.0549, 0.7185, 0.7745], ["O", 0.8261, 0.8233, 0.3048], ["O", 0.4053, 0.0112, 0.8636], ["O", 0.3387, 0.2448, 0.8921], ["O", 0.4414, 0.2553, 0.1076], ["O", 0.179, 0.5632, 0.8869], ["O", 0.5526, 0.5417, 0.6439], ["O", 0.6363, 0.7678, 0.5256], ["Dy", 0.6681, 0.2595, 0.4465], ["Dy", 0.9216, 0.452, 0.4854], ["O", 0.6617, 0.5307, 0.8757], ["O", 0.2149, 0.072, 0.4712], ["O", 0.5392, 0.8174, 0.7774], ["O", 0.6267, 0.0452, 0.7657], ["Dy", 0.8701, 0.1864, 0.223], ["O", 0.4143, 0.1833, 0.6486], ["Dy", 0.5631, 0.1214, 0.1926], ["Dy", 0.9297, 0.0886, 0.5275], ["Hf", 0.7169, 0.4274, 0.2077], ["Dy", 0.9165, 0.3646, 0.9813], ["O", 0.904, 0.5582, 0.9257], ["O", 0.0264, 0.5207, 0.6259], ["O", 0.7177, 0.4467, 0.3923], ["O", 0.416, 0.4853, 0.9601], ["Dy", 0.1922, 0.6039, 0.6899], ["O", 0.3506, 0.7029, 0.187], ["O", 0.3354, 0.7173, 0.7729], ["Hf", 0.9051, 0.8074, 0.4687], ["Dy", 0.4986, 0.6288, 0.8272], ["O", 0.8655, 0.7821, 0.639]]}, "structure_after_r2scan": {"lattice_angstrom": [[11.31, -0.054, 0.181], [-0.054, 11.631, -0.057], [0.181, -0.057, 11.269]], "sites_fractional": [["O", 0.8699, 0.2401, 0.4485], ["O", 0.7113, 0.5894, 0.1554], ["O", 0.4897, 0.987, 0.0711], ["O", 0.0635, 0.4886, 0.3555], ["Dy", 0.8923, 0.6328, 0.2329], ["Hf", 0.7483, 0.6626, 0.9783], ["O", 0.5307, 0.8958, 0.2997], ["Dy", 0.1889, 0.6394, 0.3327], ["Dy", 0.8903, 0.6025, 0.7359], ["O", 0.7985, 0.949, 0.5106], ["O", 0.2626, 0.6972, 0.5072], ["Dy", 0.3639, 0.8981, 0.1942], ["O", 0.5253, 0.4076, 0.8086], ["O", 0.6974, 0.3874, 0.0173], ["O", 0.4625, 0.3082, 0.4451], ["Dy", 0.7032, 0.8527, 0.6716], ["Hf", 0.5179, 0.3513, 0.9906], ["O", 0.2413, 0.014, 0.1154], ["Dy", 0.4082, 0.082, 0.4758], ["Hf", 0.2617, 0.4397, 0.9124], ["O", 0.2882, 0.9314, 0.3667], ["O", 0.5707, 0.714, 0.0041], ["Dy", 0.8038, 0.1322, 0.8817], ["O", 0.035, 0.8838, 0.9782], ["Hf", 0.6622, 0.5901, 0.4846], ["Dy", 0.0499, 0.6937, 0.9798], ["Hf", 0.1178, 0.4242, 0.1955], ["O", 0.9947, 0.8898, 0.5866], ["Dy", 0.1709, 0.0851, 0.2877], ["O", 0.5981, 0.0817, 0.4284], ["O", 0.5992, 0.2075, 0.8987], ["O", 0.1131, 0.3903, 0.0143], ["O", 0.0573, 0.7669, 0.3881], ["Dy", 0.4879, 0.608, 0.1614], ["Dy", 0.3796, 0.3192, 0.2711], ["Dy", 0.8955, 0.9306, 0.1167], ["Hf", 0.6994, 0.3984, 0.7539], ["O", 0.992, 0.0468, 0.2436], ["Dy", 0.6046, 0.9023, 0.935], ["O", 0.8707, 0.7448, 0.0807], ["O", 0.4146, 0.9102, 0.5689], ["Hf", 0.691, 0.9247, 0.3713], ["Dy", 0.4421, 0.7643, 0.4289], ["Dy", 0.176, 0.8824, 0.5178], ["Dy", 0.3552, 0.1083, 0.9987], ["O", 0.758, 0.9897, 0.9992], ["O", 0.893, 0.4087, 0.1884], ["O", 0.5228, 0.425, 0.1736], ["O", 0.9319, 0.0695, 0.7461], ["O", 0.2838, 0.4478, 0.733], ["O", 0.3838, 0.1278, 0.2941], ["O", 0.8468, 0.6154, 0.4219], ["O", 0.8928, 0.1984, 0.0411], ["O", 0.5399, 0.6123, 0.3596], ["O", 0.6849, 0.2503, 0.2512], ["Dy", 0.0272, 0.9083, 0.7892], ["Dy", 0.433, 0.3693, 0.6325], ["O", 0.0757, 0.6111, 0.1593], ["O", 0.279, 0.483, 0.2254], ["Hf", 0.5412, 0.1363, 0.7542], ["O", 0.2067, 0.913, 0.7158], ["O", 0.7692, 0.7879, 0.8566], ["O", 0.8372, 0.3204, 0.8165], ["O", 0.7739, 0.4737, 0.6125], ["Hf", 0.3767, 0.8729, 0.7342], ["O", 0.1752, 0.2715, 0.2497], ["O", 0.7522, 0.0295, 0.2427], ["O", 0.6281, 0.2666, 0.6501], ["O", 0.0373, 0.7186, 0.7763], ["O", 0.8255, 0.818, 0.308], ["O", 0.433, 0.0095, 0.8398], ["O", 0.3501, 0.2854, 0.9257], ["O", 0.466, 0.2257, 0.1072], ["O", 0.1872, 0.5898, 0.8947], ["O", 0.5417, 0.5445, 0.6144], ["O", 0.6327, 0.7776, 0.4926], ["Dy", 0.6665, 0.2636, 0.4539], ["Dy", 0.924, 0.4407, 0.4812], ["O", 0.6988, 0.5629, 0.8297], ["O", 0.1279, 0.0703, 0.4841], ["O", 0.5442, 0.8052, 0.7702], ["O", 0.6692, 0.0233, 0.7583], ["Dy", 0.8755, 0.1893, 0.2358], ["O", 0.4076, 0.1765, 0.6493], ["Dy", 0.5699, 0.0982, 0.2088], ["Dy", 0.9467, 0.0793, 0.5534], ["Hf", 0.7015, 0.4184, 0.1994], ["Dy", 0.9127, 0.3779, 0.9855], ["O", 0.9033, 0.5667, 0.9368], ["O", 0.0242, 0.5173, 0.6241], ["O", 0.7057, 0.4416, 0.3849], ["O", 0.4144, 0.5104, 0.9817], ["Dy", 0.1863, 0.613, 0.6939], ["O", 0.3518, 0.7185, 0.245], ["O", 0.3446, 0.708, 0.7565], ["Hf", 0.9007, 0.7888, 0.4698], ["Dy", 0.5015, 0.6133, 0.8128], ["O", 0.8192, 0.7189, 0.6151]]}, "run_times": ["r²SCAN and HSE06 on the channel's crystal in our DFT code (4 atoms): 11 s on 16 vCPUs (Intel Xeon).", "melt, quench and vibrations of the glass with PET-MAD, 6 runs (98 atoms): 1,525 to 2,389 s each on 4 vCPUs (AMD EPYC).", "r²SCAN relaxation of the glass in our DFT code, 6 runs (98 atoms): 122 to 829 s each on 16 vCPUs (AMD EPYC).", "levels of the glass in our DFT code, once with HSE06 and twice with dielectric-dependent PBE0, 6 runs (98 atoms): 315 to 816 s each on 16 vCPUs (AMD EPYC, Intel Xeon).", "melt and quench of the insulator on the channel with PET-MAD, 10 runs (283 atoms): 979 to 1,652 s each on 16 vCPUs (AMD EPYC, Intel Xeon).", "r²SCAN relaxation of the stack in our DFT code, 10 runs (373 atoms): 483 to 778 s each on 16 vCPUs (Intel Xeon)."]}